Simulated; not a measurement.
{"formula": "HfO2", "space_group": "Pca2_1", "property": "point defect", "of": {"defect": "B on Hf's site"}, "method": {"name": "HSE06 supercell at one k-point, with the atoms relaxed from where r²SCAN left them after a search in PBEsol, and corrected for its size, with r²SCAN's changes of energy in a larger supercell of 192 atoms", "program": "VASP 6.6.1, with our DFT code for the band gap and the permittivities, and pydefect 0.10.1 for the correction", "known_error": "This sort of defect wasn't checked systematically, but donors' levels deeper than 0.1 eV were 0.3 eV from measured ones on average, and anion vacancies' 0.5 eV; it binds localised holes less deeply than our study in r²SCAN, by up to 2 eV in the widest gaps; those tests had no larger supercell and no relaxation in the hybrid. This method failed a later check on impurities of many sorts, though it would have passed without the cases in Ge. It missed 11 of 52 measured levels, and we allowed at most a fifth. With each missed one put at a band edge, it was off by 17% of the gap on average, and a guess of mid-gap by 24%. That leaves out 54 more, which it hadn't settled or hadn't been run for. Of the 33 in hosts other than Ge it missed 2, and was off by 9%, against that guess's 24%."}, "notes": ["Charges from +3 to −1 were calculated, in a supercell of 96 atoms whose images lie 10.5 Å apart. There, at one mean-value k-point, away from Γ, VASP relaxed 54 defect structures with PBEsol, and then, with r²SCAN, the best at each charge that the defect held. A relaxation stops, often at its first step in the second functional, once it is predicted to gain under 4 meV more in the first or 8 meV in the second, and that gain is counted. One that runs out of steps may have up to 50 meV left. The size correction (after Kumagai and Oba) uses a static permittivity of 19 to 24 by axis.", "This B has no valence electron left to give once the defect's charge is −1, so at +1 and +3 the further holes are on the host's atoms. Only the nearest neighbours are listed, so longer bonds may be left out.", "The remaining notes are on the crystal's structure and ground state.", "The gap in r²SCAN is typically 20 to 30% too narrow, by our tests."], "caution": "Some of these results are doubtful; see the notes after them.", "structure": {"cell": {"a": 5.247, "b": 5.031, "c": 5.06}, "sites": [["Hf", "4a", 0.0325, 0.233, 0], ["O", "4a", 0.133, 0.43, 0.3602], ["O", "4a", 0.2321, 0.9611, 0.7499]], "relaxed_in": "r²SCAN", "starting_structure": "a calculated one from the Materials Project"}, "values": {"host_band_gap_eV": 6.08, "stable_charges": [3, 1, -1], "further_charges_may_be_stable": true, "transition_levels": [{"charges": "+3/+1", "above_valence_band_eV": 0.77, "below_conduction_band_eV": 5.31}, {"charges": "+1/-1", "above_valence_band_eV": 1.22, "below_conduction_band_eV": 4.86}]}, "ground_state": {"method": "r²SCAN", "program": "our DFT code", "energy_above_hull_meV_per_atom": 20, "magnetic_order": "none"}, "notes_on_the_results": {"notes": ["VASP then relaxed the perfect cell and six of the defect's structures in HSE06, on the same lattice. The perfect cell's atoms moved by up to 0.01 Å, which gained 0.02 eV, and the defect's structures were given the same moves beforehand. The valence-band top is the perfect cell's highest level, moved by r²SCAN's step from its k-point to the true top, and the gap of 6.1 eV is HSE06's by our DFT code. These values leave out spin–orbit coupling, which narrows the ground state's gap by 0.05 eV.", "With r²SCAN, VASP also relaxed the states that are stable or nearly so in a larger supercell, of 192 atoms whose images lie 14.3 Å apart, and corrected them likewise. That changed their energies by +0.17 eV at +3, +0.05 eV at +2, +0.03 eV at +1, −0.02 eV at 0 and −0.01 eV at −1. HSE06 wasn't run in that cell, and its energies at those charges are given the same changes. A still larger cell might move a level by up to as much again, either way.", "As the Fermi level rises through the gap, the defect's charge goes from +3 to +1, then −1. (+3/+1) lies 0.77 eV above the valence-band top and 5.31 eV below the conduction-band bottom. It takes more than one electron at once, but there the charge +2 lies 0.09 eV higher, so near that a negative U isn't shown. (+1/−1) lies 1.22 eV above the valence-band top and 4.86 eV below the conduction-band bottom. It takes more than one electron at once (negative U), and there the charge 0 lies 0.25 eV higher.", "Counting from the valence-band top, the study from r²SCAN's energies, in the same gap, has (+3/+2) at 0.57 eV; (+2/+1) at 0.67 eV; (+1/0) unsettled at 0.96 eV; (0/−1) at 1.18 eV. That study's energy at a charge of 0 isn't plain r²SCAN's, whose self-interaction tends to spread a carrier. The trapped hole's energy is taken from its orbital, as calculated in the same structure without that carrier.", "At a charge of −1, it has 3 O at 1.37 to 1.41 Å, where Hf had 7 O at 2.03 to 2.25 Å (of which 4 O are now 3.05 to 3.51 Å away), and lies 1.3 Å off the site. At a charge of +1, it has 4 O at 1.48 to 1.53 Å, where Hf had 7 O at 2.03 to 2.25 Å (of which 3 O are now 2.41 to 3.21 Å away), and lies 1.0 Å off the site, and one O atom has moved 1.6 Å towards the defect's site, and two O have formed a bond of 1.47 Å. At a charge of +3, it has 4 O at 1.40 to 1.73 Å, where Hf had 7 O at 2.03 to 2.25 Å (of which 3 O are now 2.47 to 2.80 Å away), and lies 1.1 Å off the site, and one O atom has moved 1.9 Å towards the defect's site, and two O have formed a bond of 1.41 Å.", "The defect's own relaxation in HSE06 gained 0.08 eV at +3, 0.18 eV at +2, 0.03 eV at +1, 0.02 eV at 0 and 0.01 eV at −1. With self-interaction taken out, the study in r²SCAN traps a hole 1.18 eV from the valence-band top, at a charge of 0. Methods can differ by half an eV or more on such a carrier, even on one structure.", "The following capture's numbers are only for information, and aren't settled, since one of its two states isn't counted as stable. At a charge of 0 the defect can capture an electron from the conduction-band bottom, which frees 5.11 eV. The atoms then move, by 3.4 amu^½ Å in mass-weighted distance, and give 1.41 eV to phonons, so the emission peaks at 3.71 eV. Of that relaxation, 0.31 eV is the correction for the cell's size, mostly for the ions' polarisation beyond it. The motion and its forces are only those within the cell. By the forces that set off that motion, the phonons' mean energy is 56 meV, and so the Huang–Rhys factor is 25. That makes the band 0.66 eV wide at half its height in the cold, and 0.74 eV at 300 K. The two states' parabolas cross 2.4 eV up, which is the classical barrier to capture without light. Any error in HSE06's gap passes into these energies. This capture is at the level (0/−1), 0.97 eV above the valence-band top and 5.11 eV below the conduction-band bottom. That isn't among the levels above, since the state at a charge of 0 misses being stable by 0.25 eV where it comes nearest. In that state, with one unpaired electron and 68% of the atoms' spin on one O, it has 3 O at 1.38 to 1.40 Å, where Hf had 7 O at 2.03 to 2.25 Å (of which 4 O are now 3.08 to 3.49 Å away), and lies 1.3 Å off the site.", "In the study in r²SCAN, the last hole at a charge of +3 is bound hardly more deeply, if at all, than one that traps itself in the perfect crystal, which gains 0.57 eV with its self-interaction avoided. So it may belong or pass to the host, and that charge may not be stable. HSE06 often makes so wide a gap too narrow, by a few tenths of an eV or, in the widest, by over 2 eV, so levels may lie further from one edge or both than is given, and one just inside the true gap may be missed.", "The functionals r²SCAN and HSE06 agree that this defect can turn positive (a donor level) or negative (an acceptor level), but not on its charges: in r²SCAN it is stable at a charge of +3, +2, +1, 0 and −1; in HSE06 at +3, +1 and −1. A level counts here however deep it is, and needn't dope the crystal. Further charges may be stable in HSE06. No level has a value in two of them. These results aren't independent: the hybrid starts from r²SCAN's structures and spins and tries no other charge, and r²SCAN takes HSE06's band edges. The defect wasn't calculated in DD-RSH-CAM.", "Across a series of dopants on Hf's site in this crystal, r²SCAN, HSE06 and DD-RSH-CAM mostly agree on the trend of the levels that all three give as values. Among 10 dopants, 29 pairs of those levels have the same charges and lie at least 5% of the gap apart in some functional, and all three put 26 of these pairs in the same order. That leaves out any level that one of them doesn't settle, on which they may agree less. On whether a dopant can turn positive, negative, both or neither anywhere in the gap, they agree for 10 of the 10 whose stable charges all three give.", "The remaining notes are on the crystal's structure and ground state.", "The crystal lies 20 meV per atom above another structure of this formula, a measured one (COD 1528988) in space group P2_1/c."]}, "run_times": {"this_property": ["Our DFT code, r²SCAN single point (12 atoms, 96 k-points): 13 s on 4 vCPUs (AMD EPYC).", "Our DFT code, HSE06 single point with band energies (12 atoms, 36 k-points, bands at 10 k-points): 60 s on 16 vCPUs (AMD EPYC).", "Our DFT code, r²SCAN single point with band energies (12 atoms, 128 k-points, bands at 4 k-points): 17 s on 4 vCPUs (AMD EPYC).", "Our DFT code, r²SCAN DFPT Γ-point phonons, permittivity and Born charges with their ground state (12 atoms, 96 k-points, further k-points of its own for the field's response): 32 s on 16 vCPUs (AMD EPYC).", "pydefect, finite-size charge corrections, 77 runs: 1 to 6 s each on 4 vCPUs, summing to 2.9 min.", "Its runs, timed or not, include those on the perfect crystal, and the semilocal search for the defect's structures."]}}